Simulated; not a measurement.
{"formula": "Co2SbAs", "space_group": "Pmmn", "property": "relaxed structure and formation energy", "method": {"name": "r²SCAN", "program": "dft", "known_error": "On magnetic metals in our tests, it missed measured formation enthalpies by 0.08 eV per atom and volumes by 2% on average. Its competing phases and elements may have used any of our builds. Put on one zero, their energies agreed within 0.13 meV per atom in nine of ten, but about one magnetic run in fifty ended in another state."}, "notes": ["A learned potential took the relaxation's first steps, and DFT finished it. No distortion of lower symmetry was looked for, except any that an order of spins or orbitals brings, so the crystal may be unstable against one.", "The values with spin–orbit coupling rest on a further run, with no atom moved and the spins started along c. All the others leave it out.", "The hull is built from a list of measured and predicted phases of these elements, in the same method. Most of those were relaxed by a learned potential and then loosely by DFT, which in a few left the potential's cell as it was.", "In our tests the cohesive energies of 22 transition metals missed by 0.4 eV per atom on average, and a compound carries its elements' errors in proportion.", "The states at the Fermi level are averaged over about 0.1 eV.", "r²SCAN puts the magnetic metals Cr, Fe and Co too low in energy beside many of their compounds, so one that has been made can seem unstable, most of all where that element is among its competing phases. In our tests, the formation energies of CoSb, Co₂P, Zr₂Co, HfCo₂, FeGe, FeSi and Cr₃Si lay about 0.1 to 0.2 eV per atom above measured ones, but those of Pt's alloys with Cr or Fe (CrPt₃, FePt, FePt₃ and Fe₃Pt) lay about as far below."], "caution": "Some of these results are doubtful; see the notes after them.", "structure": {"origin_choice": 2, "cell": {"a": 3.708, "b": 5.106, "c": 6.367}, "sites": [["Co", "4e", 0.25, 0.0055, 0.2238], ["Sb", "2a", 0.25, 0.25, 0.5844], ["As", "2b", 0.25, 0.75, 0.9148]], "relaxed_in": "r²SCAN", "before_relaxation": {"source": "a calculated one from the Open Quantum Materials Database", "space_group": "Pmmn", "origin_choice": 2, "cell": {"a": 3.712, "b": 5.138, "c": 6.374}, "sites": [["Co", "4e", 0.25, 0.0049, 0.2231], ["Sb", "2a", 0.25, 0.25, 0.5841], ["As", "2b", 0.25, 0.75, 0.9137]]}}, "values": {"formation_energy_eV_per_atom": -0.095, "energy_above_hull_meV_per_atom": 64, "cohesive_energy_eV_per_atom": 3.81, "band_gap_eV": 0.0, "states_at_fermi_level_per_eV_per_atom": 0.5, "unenhanced_sommerfeld_coefficient_mJ_per_K2_per_mol_of_atoms": 1.18, "density_g_per_cm3": 8.67, "volume_Å3_per_atom": 15.07, "magnetic_order": "antiferromagnetic", "kind_of_order_is_decided_in_this_method": true, "net_moment_μB_per_formula_unit": 0.0, "formation_energy_with_spin_orbit_eV_per_atom": -0.094, "band_gap_with_spin_orbit_eV": 0.0, "states_at_fermi_level_with_spin_orbit_per_eV_per_atom": 0.51, "dimensions_of_bonding": 3, "is_polar": false, "nearest_neighbours_Å": {"Co–As": 2.36, "Co–Sb": 2.58}, "neighbours": {"Co": "3 As (1 at 2.36 and 2 at 2.40 Å), 2 Co at 2.50 and 2.61 Å and 3 Sb (2 at 2.58 and 1 at 2.61 Å)", "Sb": "6 Co (4 at 2.58 and 2 at 2.61 Å)", "As": "6 Co (2 at 2.36 and 4 at 2.40 Å) [distorted AsCo₆ trigonal prism]"}, "shortest_distances_of_other_pairs_Å": {"Sb–Sb": 3.33}, "lowest_mixture_of_other_formulas": [{"formula": "CoSbAs", "space_group": "P2_1/c", "share_of_atoms": 0.75, "formation_energy_eV_per_atom": -0.212, "structure_is_by_analogy": true}, {"formula": "Co", "share_of_atoms": 0.25}], "energy_above_that_mixture_meV_per_atom": 64}, "notes_on_the_results": {"notes": ["Through its 3 As, Co shares edges with 3 Co, and corners with 9 Co (Co–As–Co 67 to 137°). That count leaves out Sb.", "The formation energy is relative to ferromagnetic fcc Co (lower in r²SCAN than its usual form), rhombohedral Sb and black As (not its usual form).", "Learned potentials relaxed some other structures of this formula and put them higher, and DFT didn't calculate them, so one may still be lower. The nearest is in space group P-6m2, and is estimated to lie about 30 meV per atom higher.", "The relaxed crystal is itself among the listed phases, one from OQMD.", "DFT often gives a metal weak moments that the real one lacks, so this one's may not be real.", "In its magnetic order, a distortion strains the crystal by up to 0.2%, which is averaged out in the structure that is given."]}, "run_times": {"relaxation_and_ground_state": ["The learned potential PET-OMat, first guess at the structure, which DFT may not use (8 atoms): 10 s on 4 vCPUs (AMD EPYC).", "r²SCAN single point, 11 runs (8 atoms): from 10 s (384 k-points, light settings) to 31 s (336 k-points, spin-polarised, light settings) on 4 vCPUs (AMD EPYC), summing to 3.5 min.", "r²SCAN single point, 16 runs (spin-polarised): from 10 s (8 atoms, 336 k-points, light settings) to 33 s (16 atoms, 189 k-points, light settings) on 16 vCPUs (AMD EPYC), summing to 4.9 min.", "r²SCAN relaxation, 6 runs: from 8 s (8 atoms, 280 k-points, 5 steps) to 45 s (16 atoms, 384 k-points, spin-polarised, 4 steps) on 16 vCPUs (AMD EPYC), summing to 2.5 min.", "r²SCAN single point with band energies (16 atoms, 384 k-points, bands at 272 k-points, spin-polarised): 71 s on 16 vCPUs (AMD EPYC).", "r²SCAN single point with density of states (16 atoms, 90 k-points, 720-point k-mesh for the density of states, spin-polarised): 38 s on 16 vCPUs (AMD EPYC).", "r²SCAN+SOC single point with density of states (16 atoms, 90 k-points, 720-point k-mesh for the density of states): 2.5 min on 16 vCPUs (AMD EPYC).", "Together these used 3.4 vCPU-hours."]}}